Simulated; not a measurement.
{"material": "amorphous SiO₂/largely crystalline HfO₂ with an oxide layer of 75% Sn and 25% Tm", "family": "dipole layers between amorphous silica and largely crystalline hafnia", "design": {"dopant": "Sn", "codopant": "Tm", "share": 25}, "added_cations_1e14_per_cm2": {"Sn": 5.44, "Tm": 1.81}, "method": "Learned potentials made this structure. NEP89 quenched the two films, and PET-MAD relaxed them, and then, with every mass set to 25 u, melted the middle of the stack at 5000 K, held it at 3200 K for 4.5 ps, cooled it to 1400 K in 9 ps and then to 100 K, and relaxed it. r²SCAN in our DFT code at 500 eV (PAW, Γ point, dipole correction) then relaxed it for up to 12 steps, towards 0.12 eV/Å. Atoms tagged 0 stayed where the potentials put them, and those tagged 2 moved as one body. The undoped stacks' and crystalline oxides' values were calculated beforehand in our DFT code, with the same PAW files. A threshold shift is the vacuum step of a blank, which is the same stack with a layer of HfO₂, less this stack's. The learned potential is poor for open 4f shells, so it melted Lu in place of Tm, and only the DFT relaxation tells the two apart. There Tm is trivalent, with its 4f electrons held in the core, so their levels are left out of the gap.", "check_against_measurements": "This method missed its check: for six elements, differences between mean shifts were 0.32 V off, where 0.25 was allowed and predicting no change gives 0.44. That supports a large change's direction, and not its size. The other quantities are unchecked. No measured shift was compared for Sn. No measured shift was compared for Tm.", "limits": "There is no silicon channel, gate metal or fixed charge, and the layer was put at the interface by hand. The potentials have no explicit long-range electrostatics. PET-MAD's energies favour large dipoles more than r²SCAN's do, so it probably exaggerates differences between layers. The slab's free faces can set its gap. The melt's height is fixed by an assumed volume for each oxide, which the added thickness mostly repeats.", "note": "This is one small glass. Its step scatters from glass to glass by 0.6 to 1.2 V, depending on the layer, so only the mean of many is a prediction. A state's shares are as our DFT code divides it among the atoms, and another division would give other shares.", "caution": "Some of these results are doubtful; see the notes after them.", "zero_of_the_shifts": "The blank only adds HfO₂ to HfO₂, which should shift nothing, yet its vacuum step lies 0.26 ± 0.05 V from that of the stack with no layer, for an unknown cause. So the zero of these shifts is unsure by about that much, and those from the blank were mostly more negative than the measured ones. This layer's mean shift is negative from the blank and positive from the stack with no layer, so the calculation doesn't show which way it moves a threshold.", "threshold_shift_of_all_cells_V": {"mean": -0.07, "standard_error": 0.075, "cells": 117, "mean_from_the_stack_with_no_layer": 0.19}, "r2SCAN": {"vacuum_step_hafnia_less_silica_eV": -1.806, "slab_gap_eV": 3.087, "highest_filled_state_shares": {"O": 0.95, "Si": 0.02, "Hf": 0.0, "Sn": 0.01, "Tm": 0.02}, "lowest_empty_state_shares": {"O": 0.58, "Si": 0.02, "Hf": 0.07, "Sn": 0.32, "Tm": 0.02}, "threshold_shift_V": -0.139, "largest_force_left_eV_per_angstrom": 0.214, "dopants": {"Sn": {"effective_coordination_number": 5.13, "oxygen_bond_angstrom": 2.029, "share_of_its_oxygens_on_Si": 0.28, "share_of_its_oxygens_on_Hf": 0.6}, "Tm": {"effective_coordination_number": 4.84, "oxygen_bond_angstrom": 2.197, "share_of_its_oxygens_on_Si": 0.3, "share_of_its_oxygens_on_Hf": 0.5}}, "Si_O_Si_bridges": 43, "oxygens_on_one_Si": 10, "O_O_bonds": 0}, "structure_from_the_learned_potentials": {"cell_angstrom": [10.5, 10.5, 30.0], "elements": "O O O O O Si Si O Si Si Si Si O O O O O O Si O O O Si O Si Si O Si Si O O O O O O Si O O O O Si O O O O Si Si Si O O O Si Si Si O O O O O O O Si O O O Si O O Si Si O O Hf Hf O Hf Hf O Hf O O O O O Hf O O O O Hf O O Hf Hf Hf Hf Hf O Hf O O Hf Hf O O O O O O O O Hf O O Hf O Hf O O O O O Hf O O Hf O O O O O Hf O O O O Hf O Hf O O O Hf O Sn Sn O O O Sn Sn O O O Sn O O Tm O O O O O O Sn O Tm", "tags": "11100010101011010011110001001100010111001110101101010011110111000111000021212112221112111112212111112221211122222222222121111112212221112112122211111111111111111111111", "positions_angstrom": [[9.321, 9.292, 10.783], [9.658, 6.701, 10.75], [6.243, 6.444, 12.71], [3.056, 2.138, 5.596], [9.836, 2.84, 7.889], [6.588, 8.017, 8.846], [5.089, 0.162, 15.197], [6.633, 6.939, 7.642], [2.147, 8.32, 9.245], [5.746, 5.693, 7.154], [7.734, 3.894, 12.161], [9.728, 3.36, 6.335], [0.481, 8.616, 8.881], [10.434, 7.303, 16.501], [7.892, 8.933, 8.691], [0.473, 8.14, 12.539], [4.562, 0.267, 6.764], [6.863, 2.815, 7.829], [6.147, 5.945, 11.168], [10.444, 4.149, 10.778], [3.954, 1.388, 18.838], [6.33, 7.236, 10.233], [1.737, 2.535, 6.43], [1.404, 1.349, 7.506], [3.181, 6.99, 7.009], [0.337, 5.636, 10.433], [0.522, 5.616, 8.838], [4.098, 9.515, 7.63], [9.582, 7.993, 11.744], [1.63, 8.856, 15.151], [2.936, 9.624, 8.782], [5.341, 8.984, 8.519], [10.031, 4.957, 6.46], [9.952, 0.744, 16.879], [1.696, 6.51, 6.608], [10.462, 2.658, 11.335], [5.626, 0.093, 16.816], [2.935, 7.587, 13.25], [3.284, 7.019, 8.644], [5.412, 4.876, 8.515], [1.877, 7.484, 12.067], [0.313, 1.694, 10.077], [7.408, 4.887, 10.902], [1.871, 3.975, 7.198], [3.669, 4.526, 14.756], [6.883, 3.196, 6.234], [7.618, 6.47, 13.546], [3.795, 5.504, 16.031], [3.531, 8.483, 6.507], [8.267, 4.916, 13.356], [0.426, 2.668, 5.474], [3.067, 8.262, 14.733], [5.512, 3.273, 8.629], [0.095, 1.511, 8.462], [8.497, 7.663, 12.886], [4.185, 9.405, 14.762], [1.602, 6.022, 11.381], [4.264, 1.532, 15.036], [6.562, 4.777, 6.105], [3.696, 2.793, 12.215], [6.304, 3.23, 12.535], [9.444, 9.386, 9.138], [9.449, 0.382, 8.364], [4.343, 6.039, 6.429], [8.344, 2.953, 5.626], [5.002, 3.434, 11.55], [5.405, 2.73, 10.137], [2.392, 8.352, 10.818], [0.892, 5.282, 7.3], [4.426, 1.811, 6.387], [4.299, 2.592, 7.81], [5.72, 2.302, 5.539], [7.432, 1.803, 24.096], [0.519, 2.785, 20.373], [2.18, 0.66, 24.515], [0.424, 7.92, 20.403], [3.932, 1.81, 24.096], [8.94, 5.343, 17.002], [9.196, 0.255, 19.189], [2.177, 5.913, 24.523], [0.429, 3.063, 22.517], [9.18, 8.353, 24.465], [5.822, 6.875, 20.328], [0.543, 1.143, 19.126], [4.116, 2.722, 20.438], [5.684, 0.66, 24.519], [3.832, 6.643, 18.824], [0.442, 5.042, 14.327], [2.313, 1.674, 20.746], [7.517, 2.902, 20.375], [1.988, 0.135, 17.258], [0.427, 5.589, 22.709], [3.927, 7.063, 24.093], [2.396, 0.184, 19.3], [9.18, 9.721, 22.986], [1.1, 2.003, 17.126], [7.412, 8.205, 20.356], [5.771, 4.126, 20.895], [9.024, 5.483, 19.257], [7.455, 9.618, 18.866], [9.177, 5.911, 24.526], [0.429, 1.806, 24.096], [5.681, 9.724, 22.99], [5.698, 9.411, 20.807], [5.679, 5.916, 24.522], [2.109, 9.37, 20.816], [8.122, 2.523, 15.415], [2.05, 4.229, 20.893], [7.432, 0.338, 22.698], [5.679, 3.102, 24.47], [9.18, 3.098, 24.478], [2.179, 9.727, 22.987], [2.176, 8.354, 24.459], [0.429, 8.315, 22.506], [7.43, 7.06, 24.095], [0.429, 0.342, 22.7], [9.179, 4.47, 23.004], [7.439, 3.061, 22.517], [5.676, 8.356, 24.465], [5.916, 1.614, 20.345], [3.93, 8.315, 22.507], [1.547, 2.27, 15.146], [2.303, 5.3, 19.168], [9.098, 6.974, 20.628], [8.832, 9.161, 16.229], [5.606, 0.145, 18.89], [9.47, 3.429, 18.875], [7.434, 8.31, 22.509], [3.928, 5.588, 22.71], [7.624, 6.979, 18.479], [3.933, 0.341, 22.703], [5.68, 4.476, 23.001], [2.181, 3.101, 24.47], [10.344, 3.457, 16.414], [9.101, 4.326, 20.956], [8.891, 2.727, 12.044], [0.428, 7.062, 24.092], [7.664, 1.589, 18.243], [3.967, 7.969, 20.389], [9.178, 0.655, 24.516], [9.212, 9.466, 20.814], [7.431, 5.587, 22.709], [2.177, 4.474, 22.999], [3.931, 3.063, 22.514], [0.436, 9.338, 16.638], [8.381, 3.319, 17.185], [7.177, 4.291, 18.724], [4.809, 5.024, 11.184], [2.37, 5.262, 16.947], [3.111, 2.764, 14.078], [5.506, 5.463, 18.841], [5.178, 5.284, 16.844], [0.841, 2.408, 12.636], [0.387, 6.109, 18.933], [0.49, 5.427, 16.213], [1.519, 3.371, 18.575], [9.091, 1.613, 20.669], [7.71, 0.481, 16.08], [4.024, 4.109, 19.035], [2.16, 6.894, 20.59], [3.618, 7.062, 15.656], [7.316, 6.757, 15.082], [3.991, 9.355, 18.938], [0.178, 9.091, 18.705], [8.363, 7.293, 16.62], [6.507, 0.144, 14.456], [10.093, 3.158, 14.232]]}, "structure_after_r2SCAN": {"cell_angstrom": [10.5, 10.5, 30.0], "elements": "O O O O O Si Si O Si Si Si Si O O O O O O Si O O O Si O Si Si O Si Si O O O O O O Si O O O O Si O O O O Si Si Si O O O Si Si Si O O O O O O O Si O O O Si O O Si Si O O Hf Hf O Hf Hf O Hf O O O O O Hf O O O O Hf O O Hf Hf Hf Hf Hf O Hf O O Hf Hf O O O O O O O O Hf O O Hf O Hf O O O O O Hf O O Hf O O O O O Hf O O O O Hf O Hf O O O Hf O Sn Sn O O O Sn Sn O O O Sn O O Tm O O O O O O Sn O Tm", "tags": "11100010101011010011110001001100010111001110101101010011110111000111000021212112221112111112212111112221211122222222222121111112212221112112122211111111111111111111111", "positions_angstrom": [[9.347, 9.263, 10.793], [9.715, 6.666, 10.784], [6.375, 6.442, 12.758], [3.056, 2.138, 5.596], [9.836, 2.84, 7.889], [6.588, 8.017, 8.846], [5.323, -0.104, 15.257], [6.633, 6.939, 7.642], [2.165, 8.316, 9.259], [5.746, 5.693, 7.154], [7.77, 3.899, 12.114], [9.728, 3.36, 6.335], [0.496, 8.607, 8.907], [10.503, 7.111, 16.546], [7.892, 8.933, 8.691], [0.583, 8.123, 12.52], [4.562, 0.267, 6.764], [6.863, 2.815, 7.829], [6.192, 5.986, 11.208], [10.528, 4.115, 10.845], [3.992, 0.987, 18.914], [6.339, 7.269, 10.258], [1.737, 2.535, 6.43], [1.404, 1.349, 7.506], [3.181, 6.99, 7.009], [0.384, 5.596, 10.443], [0.522, 5.616, 8.838], [4.098, 9.515, 7.63], [9.675, 7.975, 11.749], [1.731, 8.535, 15.154], [2.936, 9.624, 8.782], [5.341, 8.984, 8.519], [10.031, 4.957, 6.46], [10.363, 0.478, 16.243], [1.696, 6.51, 6.608], [10.405, 2.592, 11.321], [5.839, -0.225, 16.865], [3.067, 7.455, 13.232], [3.284, 7.019, 8.644], [5.412, 4.876, 8.515], [1.979, 7.439, 12.06], [0.337, 1.677, 10.057], [7.423, 4.918, 10.886], [1.871, 3.975, 7.198], [4.09, 4.477, 14.818], [6.883, 3.196, 6.234], [7.771, 6.431, 13.566], [4.051, 5.421, 16.121], [3.531, 8.483, 6.507], [8.399, 4.872, 13.313], [0.426, 2.668, 5.474], [3.208, 8.089, 14.732], [5.512, 3.273, 8.629], [0.095, 1.511, 8.462], [8.632, 7.652, 12.938], [4.216, 9.342, 14.775], [1.67, 5.997, 11.355], [4.747, 1.408, 15.152], [6.562, 4.777, 6.105], [3.769, 2.818, 12.302], [6.328, 3.293, 12.555], [9.45, 9.381, 9.143], [9.449, 0.382, 8.364], [4.343, 6.039, 6.429], [8.344, 2.953, 5.626], [5.029, 3.49, 11.563], [5.393, 2.773, 10.152], [2.479, 8.332, 10.822], [0.892, 5.282, 7.3], [4.426, 1.811, 6.387], [4.299, 2.592, 7.81], [5.72, 2.302, 5.539], [7.538, 1.381, 24.19], [0.633, 2.405, 20.364], [2.286, 0.238, 24.609], [0.578, 7.603, 20.513], [4.038, 1.388, 24.189], [9.032, 5.066, 17.08], [9.287, -0.163, 19.269], [2.282, 5.491, 24.617], [0.535, 2.641, 22.61], [9.286, 7.931, 24.558], [5.955, 6.48, 20.467], [0.556, 0.844, 18.972], [4.179, 2.339, 20.472], [5.79, 0.237, 24.612], [3.988, 6.262, 18.98], [0.555, 4.977, 14.566], [2.327, 1.244, 20.769], [7.607, 2.55, 20.511], [2.179, -0.196, 17.271], [0.533, 5.166, 22.802], [4.033, 6.641, 24.187], [2.39, -0.224, 19.334], [9.286, 9.299, 23.08], [1.402, 1.71, 17.0], [7.51, 7.832, 20.482], [5.863, 3.704, 21.004], [9.167, 5.124, 19.328], [7.481, 9.312, 19.11], [9.283, 5.489, 24.62], [0.535, 1.384, 24.19], [5.787, 9.302, 23.084], [5.741, 8.991, 20.93], [5.785, 5.493, 24.616], [2.239, 8.982, 20.928], [8.302, 2.391, 15.416], [2.211, 3.807, 20.94], [7.538, -0.084, 22.792], [5.785, 2.68, 24.564], [9.286, 2.676, 24.572], [2.285, 9.305, 23.08], [2.282, 7.932, 24.553], [0.534, 7.892, 22.6], [7.536, 6.638, 24.189], [0.534, -0.081, 22.794], [9.285, 4.048, 23.097], [7.545, 2.639, 22.611], [5.782, 7.934, 24.559], [6.046, 1.255, 20.259], [4.036, 7.893, 22.6], [1.989, 2.273, 15.174], [2.475, 4.902, 19.213], [9.3, 6.613, 20.668], [8.909, 8.994, 16.89], [5.623, -0.269, 18.9], [9.695, 3.164, 18.939], [7.54, 7.888, 22.602], [4.034, 5.166, 22.804], [7.721, 6.645, 18.615], [4.039, -0.081, 22.796], [5.785, 4.054, 23.094], [2.287, 2.679, 24.564], [10.564, 3.184, 16.506], [9.167, 3.968, 21.043], [8.796, 2.676, 11.843], [0.534, 6.64, 24.186], [8.075, 1.187, 18.093], [4.068, 7.599, 20.497], [9.284, 0.233, 24.61], [9.348, 9.083, 20.908], [7.537, 5.165, 22.803], [2.282, 4.052, 23.093], [4.037, 2.641, 22.607], [0.608, 9.093, 16.645], [8.615, 3.014, 17.247], [7.333, 3.908, 18.829], [4.837, 5.085, 11.231], [2.63, 5.072, 16.996], [3.63, 2.687, 14.236], [5.691, 5.127, 18.942], [5.422, 5.214, 16.965], [0.671, 2.236, 12.654], [0.552, 5.644, 18.763], [0.66, 5.217, 16.475], [1.766, 2.986, 18.589], [9.193, 1.242, 20.687], [8.043, 0.275, 15.972], [4.233, 3.735, 19.069], [2.222, 6.483, 20.64], [3.853, 6.963, 15.697], [7.525, 6.693, 15.125], [4.041, 8.955, 19.006], [0.488, 8.818, 18.819], [8.471, 7.041, 16.773], [6.717, -0.276, 14.493], [10.201, 3.121, 14.287]]}, "notes_on_the_results": {"known_limit": "Where our DFT code holds a lanthanide's 4f shell in the core, it uses pslibrary's PAW files with an added f projector. That projector was set by agreement with VASP, so a repeat in VASP isn't wholly independent. "}, "run_times": ["melt and quench of 2 cells with the learned potential PET-MAD, 64 runs (167 atoms): 2,134 to 5,450 s each on 4 vCPUs (AMD EPYC, Intel Xeon).", "r²SCAN relaxation in our DFT code, 127 runs (167 atoms): 148 to 1,973 s each on 16 vCPUs (AMD EPYC, Intel Xeon).", "HSE06 single point in our DFT code, 4 runs (167 atoms): 492 to 807 s each on 16 vCPUs (AMD EPYC)."]}